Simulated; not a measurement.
{"subject": "A step of wet etching: the W–O bond of WO₂(OH)–OWO₂OH, attacked in water by NH₃, with 3 further water molecules", "context": "The cluster is a free molecule that stands for one site of WO₃, as on the metal in an oxidising bath, with no lattice to hold it. A metal starts with at most four neighbours here, fewer than it has in many solids, and so may react far more easily than its film. Its levels include its uptake of water, which is taken to be fast, so they aren't like for like with a nonmetal's. It can take up only the case's own few waters, which it shares with any second metal, so it may still have too few. The etchant is met in ammonia and the SC-1 clean. Clusters and etchants are crossed systematically, so this needn't be a workable etch, and one step's rate isn't a film's etch rate.", "cluster_smiles": "[O]=[W](=[O])([OH])[O:2][W:1](=[O])(=[O])[OH]", "etchant_smiles": "[NH3:3]", "numbered_atoms": "1 is the centre, 2 leaves it, and 3 or an atom like it attacks. Protons on N, O, S and halogens are free to move, so the names are of the starting forms.", "total_charge": 0, "method": {"search": "A learned potential (OrbMol-v2), with a correction for the solvent that we fitted to DFT, searched at random for the complexes, intermediates and saddles, with protons passing directly or by way of the other molecules. It kept only paths on which the named etchant breaks the named bond, though a water may bind the centre too, and which leave the cluster's other bonds whole. So an attack by another of the molecules, on another bond or on a capping group may be faster. It also left out structures with a further bridge to a metal, which can be much lower. Most of that search ran on a quicker network that we taught to copy the potential, which then refined the lowest. A second search tried more of the waters on each metal, and other ways of sharing them and their protons, at the minima and saddles of the likelier paths, and a third did so again at those that then seemed to decide the barrier. DFT converged those that seemed clearly lower, and ωB97M-V chose among them. B3LYP-D4 binds each of a metal's ligands about 10 kJ/mol more weakly than ωB97M-V. That, and its liking for H₃O⁺, were then allowed for in choosing those forms, the paths and the side wells. All structures are closed shells, so no path by way of radicals, or of the solid's own electrons and holes, was searched.", "structures_and_vibrations": "B3LYP-D4 in PySCF, in a C-PCM continuum of water with SMD's radii (but at least 2 Å for metals), then converged the lowest candidates, followed each saddle downhill to both its ends by relaxations in short steps, and gave the vibrations, by differences of its forces. Its basis is def2-SVP on H to F, and def2-TZVP on heavier atoms without the main groups' f functions, with diffuse functions on N, chalcogens and halogens. Every structure, vibration and energy here is from DFT or beyond. ", "energies": "Final energies are single points by PySCF, in the def2-TZVPD basis with density fitting, in SMD's continuum of water at 25 °C, with SMD18's radii for Br and I and at least 2 Å for each metal. Elements past Kr have def2's scalar-relativistic core potentials, and there is no other relativity, no spin–orbit coupling and no counterpoise correction. The second continuum is C-PCM, with 1.2 times the van der Waals radii (1.32 Å for H, and at least 2.4 Å for metals) and no surface tensions. The values in a vacuum are on the same structures. There most ions with two or more negative charges don't bind their last electrons, which only the basis holds in. CCSD(T) is a composite estimate of its basis limit in a vacuum, with ωB97M-V's solvation energy added: Hartree–Fock in quadruple zeta, MP2's correlation extrapolated from triple and quadruple zeta (both by PySCF), and Psi4's DLPNO-CCSD(T) less its local MP2 in triple zeta, with its normal cut-offs, but for a tight one on pairs and looser ones on triples. The bases are jun-cc-pV(n+d)Z for H, B to F and Al to Cl, cc-pwCVnZ for the d block, and aug-cc-pwCVnZ less its highest diffuse shell for the heavier p block, with core potentials from Cu on. The d block's outer cores and the heavier p block's d shells are correlated, and other cores are frozen. On 14 small reactions of ours, the local approximation was 0.014 eV (0.6% of their mean size) from canonical CCSD(T) on average, and at most 0.04 eV (3%), and bound every complex a little too weakly.", "charges_and_bond_orders": "Charges, Wiberg's bond orders (both in intrinsic atomic orbitals) and frontier levels are ωB97M-V's in SMD. Atoms are numbered by their lines in that point's own structure, and angles are in degrees.", "free_energies": "A free energy adds to each method's energy the zero-point and thermal terms of a rigid rotor and harmonic oscillator, with Grimme's free-rotor entropy for soft modes, at 1 mol/L. Each state is the lowest arrangement that was found for it, with no symmetry number or entropy of conformers, so values are for one bond. Changes of conformer and of hydrogen bonds, the moves of protons away from an intermediate's centre or within the reactants' and products' complexes, and a metal's uptake of water are all taken to be fast.", "barriers_and_rates": "The barrier is the largest rise in free energy along the path, from the separate reactants, their complex, or any intermediate that is reached before that rise's top. B3LYP-D4, with estimated thermal terms, judges which minima off the path are so reached. But where such a minimum seemed deep enough to raise the barrier, and its way in lay within about 30 kJ/mol of that top, ωB97M-V at 25 °C settles it for all methods. Every method's barrier is along the path that is lowest by ωB97M-V, which needn't be its own lowest. Rates are Eyring's, with no tunnelling or recrossing. The continuum is that of pure water at 25 °C at every temperature, which is a rough stand-in for a hot or concentrated bath, and its own entropy is counted in the energy. Bringing molecules together costs a gas's entropy here, so a barrier from the separate reactants probably grows too fast with temperature, by roughly 15 kJ/mol in 100 K, and these rates give no reliable activation energy."}, "known_errors": "These calculations missed their check against measurements, in every method. On 31 measured rates of molecules in water, ωB97M-V's barriers are 13 kJ/mol (17%) off on average, which is over a hundredfold in rate. It orders 49 of 53 clearly different pairs of molecules' rates rightly, but its differences are about as far off as the measured ones are large. Against 19 etch rates of Si, Ge and their compounds, each taken as one site's barrier, it's 27 kJ/mol (30%) off, and orders only 16 of 21 clear pairs rightly, so it doesn't predict selectivities. Its 22 activation energies are 30 kJ/mol (51%) too low on average. No molecule tested an oxidation, fluoride's attack on Si, or any bond of Si or Ge but Si–O, and nothing tested HfO₂, ZrO₂, a low-k film or any III–V compound but AlN. For metals, ωB97M-V's barriers are 15 kJ/mol (29%) too low on average for eight exchanges on dissolved Al and Ga. Against nine etch rates of metals' oxides they are 44 (54%) too low, and order only 8 of 14 clear pairs rightly. In our own tests, three new searches in place of the one, with an earlier and less thorough way of following them up, moved 102 barriers by 4 kJ/mol (6%) on average, 13 of them by over 10, and by at most 26. Converging and vibrating the structures again in a triple-zeta basis on every atom moved 21 smaller cases' barriers by 1.2 kJ/mol (1.4%) on average, and by at most 4. The forces leave out the grid's response. Adding it, on a finer grid, moved 34 structures' free energies by 0.3 kJ/mol on average (0.4% of a typical barrier), and by at most 3.", "separate_reactants": {"about": "The zero of every level is the cluster alone at 1 mol/L, and the etchant together with its waters at 1 mol/L, each in the continuum. Its metal has taken up no more water there, so the other levels include any that it then binds.", "cluster": {"centre": "W6", "centre's_charge": 2.16, "centre's_neighbours": [{"atoms": "W6–O5", "group": "O(W), which leaves", "length_ang": 1.892, "bond_order": 0.8, "charge": -0.81, "hydrogen_bonds_accepted": 0}, {"atoms": "W6–O7", "group": "OH", "length_ang": 1.877, "bond_order": 0.91, "charge": -0.78, "hydrogen_bonds_accepted": 0, "angle_from_the_leaving_atom": 113}, {"atoms": "W6–O8", "group": "O", "length_ang": 1.726, "bond_order": 1.68, "charge": -0.71, "hydrogen_bonds_accepted": 0, "angle_from_the_leaving_atom": 110}, {"atoms": "W6–O9", "group": "O", "length_ang": 1.725, "bond_order": 1.69, "charge": -0.71, "hydrogen_bonds_accepted": 0, "angle_from_the_leaving_atom": 109}], "highest_filled_eV": -11.31, "lowest_empty_eV": 0.129, "imaginary_modes_counted_as_real_per_cm": ["20i"]}, "etchant_with_its_waters": {"molecules": "NH₃ + 3 H₂O", "highest_filled_eV": -10.594, "imaginary_modes_counted_as_real_per_cm": ["14i"]}}, "mechanism": "binding first: the metal takes a new group, beside its waters or in place of one, and the bond breaks afterwards", "lowest_path_found": [{"point": "the reactants' complex", "molecules": "W₂H₅O₉⁻ + NH₄⁺ + H₂O", "free_energy_at_25_C_kJ_per_mol": {"ωB97M-V": -69.5, "PBE0-D3(BJ)": -69.9, "r²SCAN-D4": -81.5, "LC-ωPBE-D3(BJ)": -73.1, "ωB97M-V in C-PCM": -95.1}, "energy_without_thermal_terms_by_ωB97M-V_kJ_per_mol": -164.7, "centre": "W6", "centre's_charge": 2.07, "centre's_neighbours": [{"atoms": "W6–O5", "group": "O(W), which leaves", "length_ang": 1.881, "bond_order": 0.83, "charge": -0.85, "hydrogen_bonds_accepted": 0}, {"atoms": "W6–O7", "group": "O", "length_ang": 1.758, "bond_order": 1.51, "charge": -0.84, "hydrogen_bonds_accepted": 0, "angle_from_the_leaving_atom": 110}, {"atoms": "W6–O8", "group": "O", "length_ang": 1.774, "bond_order": 1.39, "charge": -0.85, "hydrogen_bonds_accepted": 1, "angle_from_the_leaving_atom": 110}, {"atoms": "W6–O9", "group": "O", "length_ang": 1.773, "bond_order": 1.4, "charge": -0.85, "hydrogen_bonds_accepted": 1, "angle_from_the_leaving_atom": 111}]}, {"point": "saddle 1", "what": "Between the two ends of its descents, W6–N10 forms.", "unstable_mode_per_cm": "146i", "that_mode_mostly_changes": ["W6–N10"], "free_energy_at_25_C_kJ_per_mol": {"ωB97M-V": -15.9, "PBE0-D3(BJ)": -4.6, "r²SCAN-D4": -19.2, "LC-ωPBE-D3(BJ)": -14.6, "ωB97M-V in C-PCM": -41.9}, "energy_without_thermal_terms_by_ωB97M-V_kJ_per_mol": -97.5, "centre": "W6", "centre's_charge": 2.09, "centre's_neighbours": [{"atoms": "W6–O5", "group": "O(W), which leaves", "length_ang": 1.864, "bond_order": 0.9, "charge": -0.83, "hydrogen_bonds_accepted": 0}, {"atoms": "W6–O3", "group": "OH", "length_ang": 1.88, "bond_order": 0.89, "charge": -0.81, "hydrogen_bonds_accepted": 0, "angle_from_the_leaving_atom": 121}, {"atoms": "W6–O7", "group": "O", "length_ang": 1.737, "bond_order": 1.62, "charge": -0.74, "hydrogen_bonds_accepted": 0, "angle_from_the_leaving_atom": 103}, {"atoms": "W6–O8", "group": "O", "length_ang": 1.738, "bond_order": 1.62, "charge": -0.75, "hydrogen_bonds_accepted": 0, "angle_from_the_leaving_atom": 111}, {"atoms": "W6–N10", "group": "NH₃", "length_ang": 2.905, "bond_order": 0.09, "charge": -0.86, "hydrogen_bonds_accepted": 1, "angle_from_the_leaving_atom": 75}]}, {"point": "intermediate 1", "what": "an intermediate with the bond whole, and a new group other than water on the metal", "molecules": "W₂H₁₁NO₁₀", "free_energy_at_25_C_kJ_per_mol": {"ωB97M-V": -57.5, "PBE0-D3(BJ)": -42.3, "r²SCAN-D4": -61.7, "LC-ωPBE-D3(BJ)": -60.3, "ωB97M-V in C-PCM": -96.6}, "energy_without_thermal_terms_by_ωB97M-V_kJ_per_mol": -149.3, "centre": "W6", "centre's_charge": 2.05, "centre's_neighbours": [{"atoms": "W6–O5", "group": "O(W), which leaves", "length_ang": 1.917, "bond_order": 0.76, "charge": -0.83, "hydrogen_bonds_accepted": 0}, {"atoms": "W6–O3", "group": "OH", "length_ang": 1.937, "bond_order": 0.78, "charge": -0.83, "hydrogen_bonds_accepted": 0, "angle_from_the_leaving_atom": 152}, {"atoms": "W6–O7", "group": "O", "length_ang": 1.77, "bond_order": 1.47, "charge": -0.78, "hydrogen_bonds_accepted": 1, "angle_from_the_leaving_atom": 95}, {"atoms": "W6–O8", "group": "O", "length_ang": 1.735, "bond_order": 1.67, "charge": -0.71, "hydrogen_bonds_accepted": 0, "angle_from_the_leaving_atom": 101}, {"atoms": "W6–O9", "group": "OH₂", "length_ang": 2.357, "bond_order": 0.2, "charge": -0.75, "hydrogen_bonds_accepted": 0, "angle_from_the_leaving_atom": 78}, {"atoms": "W6–N10", "group": "NH₃", "length_ang": 2.336, "bond_order": 0.29, "charge": -0.81, "hydrogen_bonds_accepted": 0, "angle_from_the_leaving_atom": 78}]}, {"point": "saddle 2", "what": "Between the two ends of its descents, W6–O5 breaks.", "unstable_mode_per_cm": "57i", "that_mode_mostly_changes": ["O5–W6"], "free_energy_at_25_C_kJ_per_mol": {"ωB97M-V": -21.1, "PBE0-D3(BJ)": -7.5, "r²SCAN-D4": -25.7, "LC-ωPBE-D3(BJ)": -22.1, "ωB97M-V in C-PCM": -64.0}, "energy_without_thermal_terms_by_ωB97M-V_kJ_per_mol": -105.3, "centre": "W6", "centre's_charge": 2.08, "centre's_neighbours": [{"atoms": "W6–O5", "group": "O(W), which leaves", "length_ang": 2.925, "bond_order": 0.06, "charge": -0.72, "hydrogen_bonds_accepted": 0}, {"atoms": "W6–O7", "group": "OH", "length_ang": 1.902, "bond_order": 0.86, "charge": -0.82, "hydrogen_bonds_accepted": 0, "angle_from_the_leaving_atom": 82}, {"atoms": "W6–O8", "group": "O", "length_ang": 1.769, "bond_order": 1.43, "charge": -0.79, "hydrogen_bonds_accepted": 1, "angle_from_the_leaving_atom": 76}, {"atoms": "W6–O9", "group": "O", "length_ang": 1.728, "bond_order": 1.72, "charge": -0.69, "hydrogen_bonds_accepted": 0, "angle_from_the_leaving_atom": 173}, {"atoms": "W6–N10", "group": "NH₃", "length_ang": 2.275, "bond_order": 0.36, "charge": -0.78, "hydrogen_bonds_accepted": 0, "angle_from_the_leaving_atom": 86}, {"atoms": "W6–O11", "group": "OH", "length_ang": 1.947, "bond_order": 0.74, "charge": -0.86, "hydrogen_bonds_accepted": 0, "angle_from_the_leaving_atom": 65}]}, {"point": "the products' complex", "molecules": "WH₇NO₅ + WH₄O₅", "free_energy_at_25_C_kJ_per_mol": {"ωB97M-V": -33.9, "PBE0-D3(BJ)": -22.5, "r²SCAN-D4": -37.7, "LC-ωPBE-D3(BJ)": -35.8, "ωB97M-V in C-PCM": -75.5}, "energy_without_thermal_terms_by_ωB97M-V_kJ_per_mol": -117.1, "centre": "W6", "centre's_charge": 2.06, "centre's_neighbours": [{"atoms": "W6–O5", "group": "O(W), which leaves", "length_ang": 4.349, "bond_order": 0, "charge": -0.76, "hydrogen_bonds_accepted": 1}, {"atoms": "W6–O4", "group": "OH", "length_ang": 1.933, "bond_order": 0.78, "charge": -0.83, "hydrogen_bonds_accepted": 0}, {"atoms": "W6–O7", "group": "OH₂", "length_ang": 2.344, "bond_order": 0.21, "charge": -0.75, "hydrogen_bonds_accepted": 0}, {"atoms": "W6–O8", "group": "O", "length_ang": 1.761, "bond_order": 1.51, "charge": -0.72, "hydrogen_bonds_accepted": 1}, {"atoms": "W6–O9", "group": "O", "length_ang": 1.731, "bond_order": 1.7, "charge": -0.7, "hydrogen_bonds_accepted": 0}, {"atoms": "W6–N10", "group": "NH₃", "length_ang": 2.33, "bond_order": 0.3, "charge": -0.81, "hydrogen_bonds_accepted": 0}, {"atoms": "W6–O11", "group": "OH", "length_ang": 1.967, "bond_order": 0.68, "charge": -0.81, "hydrogen_bonds_accepted": 1}]}], "barrier": {"at_25_C_kJ_per_mol": {"ωB97M-V": 53.7, "PBE0-D3(BJ)": 65.3, "r²SCAN-D4": 62.4, "LC-ωPBE-D3(BJ)": 58.5, "ωB97M-V in C-PCM": 53.2}, "range_over_the_methods_kJ_per_mol": 12.1, "that_range_as_percent_of_ωB97M-V's_barrier": 23, "by_ωB97M-V_it_runs": "from the reactants' complex to saddle 1", "its_parts_by_ωB97M-V_kJ_per_mol": {"energy_in_a_vacuum": 48.8, "the_continuum": 18.4, "zero_point_energy": -11.1, "thermal_enthalpy": 1.9, "minus_T_times_entropy": -4.3}, "the_same_rise_by_the_structures'_B3LYP-D4_kJ_per_mol": 69.1}, "rates": [{"celsius": 25, "barrier_by_ωB97M-V_kJ_per_mol": 53.7, "log10_of_the_rate_per_second_with_1_mol_per_L_of_etchant": {"ωB97M-V": 3.4, "PBE0-D3(BJ)": 1.3, "r²SCAN-D4": 1.9, "LC-ωPBE-D3(BJ)": 2.5, "ωB97M-V in C-PCM": 3.5}}, {"celsius": 80, "barrier_by_ωB97M-V_kJ_per_mol": 53.1, "log10_of_the_rate_per_second_with_1_mol_per_L_of_etchant": {"ωB97M-V": 5.0, "PBE0-D3(BJ)": 3.3, "r²SCAN-D4": 3.7, "LC-ωPBE-D3(BJ)": 4.3, "ωB97M-V in C-PCM": 5.1}}], "net_reaction": {"about": "That bond's reaction with the neutral reagent, between separate molecules in the continuum with no explicit water, each at 1 mol/L but for water, which is pure. The form of [NH2][W](=[O])(=[O])[OH] that is used has NH₃(W) and O(W) in place of the named form's NH₂(W) and OH(W), since none was found that is clearly lower by ωB97M-V. Against eight measured equilibria, ωB97M-V's net reactions are 28 kJ/mol (109%) too favourable for the four in which HF replaces a borate's OH, and 6 (47%) off on average for the rest.", "smiles": "N + [O]=[W](=[O])([OH])[O][W](=[O])(=[O])[OH] >> [NH2][W](=[O])(=[O])[OH] + [O]=[W](=[O])([OH])[OH]", "free_energy_at_25_C_kJ_per_mol": {"ωB97M-V": 18.7, "PBE0-D3(BJ)": 16.0, "r²SCAN-D4": 17.9, "LC-ωPBE-D3(BJ)": 19.2, "CCSD(T)": 13.4, "ωB97M-V in C-PCM": 18.8}, "energy_without_thermal_terms_by_ωB97M-V_kJ_per_mol": 19.0}, "other_saddles_or_held_points": {"about": "These are the structures' own B3LYP-D4 energies, with no thermal terms, above the reactants' complex. None is on the paths above.", "list": [{"between": ["intermediate 1", "an intermediate with the bond whole, and a new group other than water on the metal"], "is_a_saddle": true, "energy_kJ_per_mol": 72.2, "changing_bonds_ang": ["O–H 1.17", "O–H 1.26", "O–H 1.62"]}, {"between": ["the products' complex", "an intermediate with the bond whole, and a new group other than water on the metal"], "is_a_saddle": true, "energy_kJ_per_mol": 84.6, "changing_bonds_ang": ["O–W 3.24"]}]}, "starts_in_the_search": 9806, "series": ["MO₂(OH)–OMO₂OH, in which what changes is the element M", "WO₂(OH)–OWO₂OH with each etchant"], "structures_ang": {"the separate cluster": ["O -0.228 2.588 -0.839", "W -0.956 1.049 -1.123", "O -0.570 0.574 -2.736", "O -2.811 1.260 -0.918", "O -0.239 -0.227 0.076", "W 1.154 -0.671 1.278", "O 2.332 -1.953 0.576", "O 2.083 0.738 1.639", "O 0.449 -1.233 2.748", "H -3.438 0.774 -1.482", "H 2.223 -2.899 0.780"], "the reactants' complex": ["O 2.865 -1.801 0.180", "W 1.201 -1.363 -0.014", "O 0.455 -3.048 0.576", "O 0.923 -1.480 -1.736", "O 1.329 0.574 0.096", "W 0.522 2.272 0.034", "O 1.735 3.489 -0.339", "O -0.730 2.294 -1.222", "O -0.228 2.662 1.593", "N -0.421 0.442 -3.284", "O 1.073 -0.962 2.270", "O -1.092 -0.852 0.185", "O -1.232 0.360 2.591", "H -0.990 1.293 2.363", "H -0.582 1.205 -2.584", "H 0.148 0.794 -4.061", "H 0.080 -0.338 -2.802", "H -1.318 0.104 -3.649", "H 0.249 -0.480 2.550", "H 1.082 -1.786 2.782", "H -1.378 -0.209 -0.485", "H -1.326 -0.441 1.057", "H -1.854 0.387 3.333", "H -0.513 -3.117 0.566"], "saddle 1": ["O -1.185 3.105 -0.674", "W -0.599 1.641 -1.395", "O 1.296 -1.548 1.245", "O 0.263 2.171 -2.808", "O 0.958 1.324 -0.240", "W 2.044 0.025 0.538", "O 3.034 -0.516 -0.783", "O 3.138 0.722 1.695", "O -1.456 0.364 0.358", "N 0.296 0.901 2.687", "O -0.406 -2.710 -0.469", "O -0.100 -0.529 -2.077", "O -2.286 1.069 -2.143", "H -0.930 0.459 1.182", "H -2.382 0.547 0.587", "H -0.166 -3.542 -0.908", "H 1.076 0.647 3.297", "H -0.540 0.550 3.164", "H -1.286 -2.863 -0.088", "H -0.279 -1.298 -1.476", "H 0.828 -0.626 -2.347", "H 0.713 -2.091 0.643", "H -2.267 0.275 -2.700", "H 0.236 1.922 2.713"], "intermediate 1": ["O 1.310 0.888 3.039", "W 0.243 -0.171 2.170", "O 0.649 1.067 -3.261", "O 0.948 -1.754 2.340", "O 0.800 0.248 0.387", "W 0.731 1.107 -1.326", "O -0.726 2.043 -0.964", "O 2.036 2.241 -1.187", "O -0.657 -0.767 -1.670", "N 2.235 -0.636 -1.722", "O -1.252 1.462 1.586", "O -1.463 -1.370 0.853", "O -1.152 -0.412 3.505", "H -1.024 -1.062 -0.800", "H -1.423 -0.604 -2.243", "H -1.183 1.761 0.637", "H 1.744 -1.516 -1.902", "H 2.847 -0.799 -0.918", "H -2.192 1.299 1.763", "H -2.363 -1.042 1.024", "H -1.485 -2.315 1.078", "H 0.117 0.414 -3.740", "H -1.576 0.375 3.882", "H 2.835 -0.458 -2.531"], "saddle 2": ["O -1.378 -2.833 0.209", "W 0.096 -1.706 0.774", "O 0.867 -0.375 1.993", "O 1.252 -2.986 0.934", "O 0.522 -0.886 -0.705", "W 0.864 2.002 -1.016", "O 1.644 1.831 0.711", "O -0.835 1.815 -0.558", "O 1.175 3.666 -1.364", "N 0.022 1.700 -3.108", "O 2.250 0.921 -1.852", "O -0.877 -2.254 2.817", "O -1.671 -0.211 0.873", "H -0.274 0.728 -3.235", "H -1.008 -1.534 3.456", "H -0.799 2.285 -3.288", "H 1.240 -0.668 2.839", "H 0.709 1.897 -3.842", "H 2.084 -0.037 -1.807", "H -1.730 -2.714 2.748", "H -2.223 -2.383 0.049", "H -1.899 0.099 1.764", "H -1.425 0.604 0.341", "H 1.397 1.041 1.268"], "the products' complex": ["O -1.253 -1.097 -4.180", "W -1.021 -1.431 -2.495", "O -1.981 -3.100 -2.421", "O 2.208 2.316 0.700", "O -1.825 -0.120 -1.663", "W 1.403 0.619 1.156", "O -0.177 1.598 -0.271", "O 1.959 -0.353 -0.203", "O 2.418 0.166 2.483", "N 0.164 1.989 2.576", "O -0.169 -0.518 1.474", "O -0.627 -2.345 -0.381", "O 0.846 -1.261 -2.388", "H 0.737 2.750 2.951", "H -0.935 -0.251 2.003", "H -0.623 2.427 2.089", "H -0.770 0.978 -0.761", "H -0.223 1.493 3.384", "H 0.198 2.200 -0.934", "H -1.349 -2.916 -0.076", "H -0.479 -1.669 0.343", "H -2.407 -3.380 -3.247", "H 2.619 2.844 1.401", "H 1.286 -0.941 -1.540"]}, "run_times": ["search by a learned potential (OrbMol-v2) plus a model of solvation (24 atoms): 859 s on 32 vCPUs (AMD EPYC).", "convergence of saddles, with the descents to their ends, by B3LYP-D4 in C-PCM water, in PySCF, 7 runs (24 atoms): 437 to 1,117 s each on 8 vCPUs (AMD EPYC, Intel Xeon).", "relaxation of the lowest candidates by B3LYP-D4 in C-PCM water, in PySCF, 7 runs (11 to 24 atoms): 203 to 738 s each on 8 vCPUs (AMD EPYC, Intel Xeon).", "search by a learned potential (OrbMol-v2) plus a model of solvation, 7 runs (8 to 24 atoms): 17 to 1,146 s each on 16 vCPUs (AMD EPYC).", "vibrations by B3LYP-D4 in C-PCM water, in PySCF, 7 runs (11 to 24 atoms): 156 to 1,872 s each on 16 vCPUs (AMD EPYC, Intel Xeon).", "def2-TZVPD single points in PySCF, in four functionals in SMD water, and in ωB97M-V also in C-PCM and a vacuum, 12 runs (24 atoms): 646 to 997 s each on 8 vCPUs (AMD EPYC, Intel Xeon).", "relaxation of the lowest candidates by B3LYP-D4 in C-PCM water, in PySCF, 5 runs (4 to 13 atoms): 19 to 99 s each on 4 vCPUs (AMD EPYC, Intel Xeon).", "vibrations by B3LYP-D4 in C-PCM water, in PySCF, 5 runs (4 to 13 atoms): 12 to 175 s each on 4 vCPUs (AMD EPYC).", "search by a learned potential (OrbMol-v2) plus a model of solvation, 3 runs (4 to 8 atoms): 14 to 144 s each on 4 vCPUs (AMD EPYC).", "def2-TZVPD single points in PySCF, in four functionals in SMD water, and in ωB97M-V also in C-PCM and a vacuum, 6 runs (4 to 13 atoms): 14 to 511 s each on 4 vCPUs (AMD EPYC)."]}